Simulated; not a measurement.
{"formula": "CsPuSeS", "space_group": "R3m", "property": "magnetic ground state among collinear orders", "method": {"name": "r²SCAN+rVV10", "program": "dft", "known_error": "On compounds of Ce, Yb and the actinides in our tests, it told rightly whether a magnet has a net moment or is an antiferromagnet in 29 of 41, and gave moments to 30 of 43 that have no magnetic order."}, "notes": ["The moments are spins alone, and a site's is that within a sphere whose radius is about 0.4 of its atom's shortest bond.", "The values with spin–orbit coupling rest on a further run, with no atom moved and the spins started along c. All the others leave it out. A small change in an actinide's spin doesn't show that the coupling matters little.", "A partly filled 5f shell has several states in r²SCAN, and a calculation can end in one that is up to 0.1 eV per atom above the lowest, with another gap and another ranking of the magnetic orders.", "The moments on plutonium are the spins alone, without the orbital moment, which opposes the spin and is usually as large or larger. The real moments on plutonium, and their order, may be quite different, or they may vanish. With five 5f electrons plutonium's real moment is about 1 μB at most, and with six it is zero, so a larger spin here doesn't mean a larger real moment.", "r²SCAN puts the filled 5f levels of plutonium too high and the empty ones too low, so the real gap may be much wider than r²SCAN's."], "caution": "Some of these results are doubtful; see the notes after them.", "values": {"magnetic_order": "ferromagnetic", "kind_of_order_is_decided_in_this_method": false, "net_moment_μB_per_formula_unit": 5.0, "magnetisation_T": 0.46, "site_moments_μB": {"Pu": 4.77, "Se": -0.07, "S": -0.06}, "with_spin_orbit": {"sizes_of_spin_moments_μB": {"Pu": 4.59}, "net_spin_moment_μB_per_formula_unit": 4.85}, "without_it_on_the_same_k_points": {"sizes_of_spin_moments_μB": {"Pu": 4.77}, "net_spin_moment_μB_per_formula_unit": 5.0}, "list_of_orders_from_another_structure_or_filling": [{"order": "parallel spins", "energy_meV_per_magnetic_atom": 0}, {"order": "spins opposed in none of the Pu–Pu pairs at 4.22 Å and all at 8.55 Å", "energy_meV_per_magnetic_atom": 0.4}, {"order": "spins opposed in all of the Pu–Pu pairs at 4.22 Å and none at 8.55 Å", "energy_meV_per_magnetic_atom": 13.5}, {"order": "spins opposed in all of the Pu–Pu pairs at 4.22 Å and all at 8.55 Å", "energy_meV_per_magnetic_atom": 13.5}]}, "structure": {"cell": {"a": 4.241, "c": 24.625}, "sites": [["Cs", "3a", 0, 0, 0], ["Pu", "3a", 0, 0, 0.1635], ["Se", "3a", 0, 0, 0.5629], ["S", "3a", 0, 0, 0.7723]], "relaxed_in": "r²SCAN+rVV10", "starting_structure": "a calculated one from the Alexandria database"}, "ground_state": {"method": "r²SCAN+rVV10", "program": "dft", "energy_above_hull_meV_per_atom": 25}, "notes_on_the_results": {"notes": ["By their coarse meshes of k-points, the list's energies can be several meV off.", "The runs in the list of orders had another structure, spin state or filling of the orbitals than the ground state, so their energies don't measure the coupling of its spins.", "The magnetic order is undecided, since the lowest states are too close to rank with confidence. One of them has opposed spins and no net moment, and the values are for another.", "This is the lowest state found from 14 collinear starts. The list's distances and energies, per Pu, are from rougher runs with fewer k-points, on one structure close to the final one. With the two compared states relaxed and with the full k-points, the best other state lies 0.1 meV per Pu higher. The list leaves out further states, from +17.9 up.", "Parallel spins gain 196 meV per Pu on leaving the crystal's symmetry, under which the electrons share a degenerate level's orbitals equally. That comes from filling some of those orbitals rather than others, together with the distortion, and mostly from the filling if the atoms hardly move.", "Spin–orbit coupling, which the search of orders leaves out, splits an f shell's levels by itself, so the real crystal may gain nothing by distorting.", "A distortion to a lower symmetry strains the crystal by up to 0.8%, which is averaged out in the structure that is given."]}}